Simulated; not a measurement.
{"formula": "CrIr2Al8", "space_group": "Immm", "property": "magnetic ground state among collinear orders", "method": {"name": "r²SCAN", "program": "dft", "known_error": "On metals of V to Ni other than oxides and halides in our tests, it told rightly whether a magnet has a net moment or is an antiferromagnet in 82 of 96, made strong magnets' net moments 14% too large on average, and gave moments to 13 of 22 that have no magnetic order. Its competing phases and elements may have used any of our builds. Put on one zero, their energies agreed within 0.13 meV per atom in nine of ten, but about one magnetic run in fifty ended in another state."}, "notes": ["The moments are spins alone, and a site's is that within a sphere whose radius is about 0.4 of its atom's shortest bond.", "The values with spin–orbit coupling rest on a further run, with no atom moved and the spins started along c. All the others leave it out.", "r²SCAN puts the magnetic metals Cr, Fe and Co too low in energy beside many of their compounds, so one that has been made can seem unstable, most of all where that element is among its competing phases.", "Plain r²SCAN's moments in the antiferromagnetic metals that we tested were about right where the measured ones are large, but 1 to 2 μB too high where those are about 2 μB or less. Plain r²SCAN also gives moments, small or large, to many metals that have no magnetic order."], "caution": "Some of these results are doubtful; see the notes after them.", "values": {"magnetic_order": "antiferromagnetic", "kind_of_order_is_decided_in_this_method": true, "net_moment_μB_per_formula_unit": 0.0, "site_moments_μB": {"Cr": [1.33, -1.33]}, "with_spin_orbit": {"sizes_of_spin_moments_μB": {"Cr": 1.38}}, "without_it_on_the_same_k_points": {"sizes_of_spin_moments_μB": {"Cr": 1.36}}, "list_of_orders": [{"order": "the ground state's order (spins opposed in none of the Cr–Cr pairs at 4.03 Å, all at 6.87 Å and none at 7.41 Å)", "energy_meV_per_magnetic_atom": -24}, {"order": "spins opposed in none of the Cr–Cr pairs at 4.03 Å, half at 6.87 Å and all at 7.41 Å", "energy_meV_per_magnetic_atom": -12.8}, {"order": "parallel spins (1.0 μB on Cr)", "energy_meV_per_magnetic_atom": 0}, {"order": "spins opposed in all of the Cr–Cr pairs at 4.03 Å, half at 6.87 Å and all at 7.41 Å (1.0 μB on Cr)", "energy_meV_per_magnetic_atom": 134}]}, "structure": {"cell": {"a": 4.028, "b": 7.409, "c": 10.863}, "sites": [["Cr", "2a", 0, 0, 0], ["Ir", "4i", 0, 0, 0.2983], ["Al", "4h", 0, 0.1877, 0.5], ["Al", "4j", 0.5, 0, 0.1438], ["Al", "8l", 0, 0.2785, 0.1583]], "relaxed_in": "r²SCAN", "starting_structure": "a calculated one from the Alexandria database"}, "ground_state": {"method": "r²SCAN", "program": "dft", "energy_above_hull_meV_per_atom": 32}, "notes_on_the_results": {"notes": ["By their coarse meshes of k-points, the list's energies can be several meV off.", "Spins are parallel out to 4.03 Å, and opposed in all of the Cr–Cr pairs at 6.88 Å and in none at 7.41 Å. The spins form alternating (001) layers, 5.4 Å apart.", "This is the lowest state found from ten collinear starts. The list's distances and energies, per Cr, are from rougher runs with fewer k-points, on the structure relaxed from parallel spins. With the two compared states relaxed and with the full k-points, this state lies 22 meV per Cr below parallel spins. The list leaves out further states, from +137 up."]}}